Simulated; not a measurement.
{"series": "Ions by the loss of Cl from CClIₙ, in the gas", "what_changes": "the number of I ligands, n", "about": "These values are gathered from the members' own records, and the series may have further members that aren't given here. A pair of members is compared in the methods that have both. The methods disagree on it if two put it in opposite orders, each by more than any stated margin, and it's otherwise too close to tell if one is within that margin. Signs are counted likewise. A percentage is null where the mean size is within the margin. Agreement between methods doesn't show that they're right.", "quantities": [{"quantity": "the threshold at 0 K of dissociative attachment, with the electron on what is lost, in eV", "methods_and_checks": ["A threshold is the least energy that an electron has to bring for the parts at rest, with no barrier or resonance calculated, and a negative one means that the step gives out energy. Single points in PySCF, in a triple-zeta basis with diffuse functions (quadruple zeta for CCSD(T)), on ωB97X-D3(BJ) structures, with a shared spin–orbit shift and, unless the value is vertical, zero-point energy. A member may never have been made. Each ion has the lowest form that any start reached. Other isomers weren't searched for, and may lie lower. Thresholds of attachment aren't checked against measurements."], "members": [{"member": "e⁻ + CCl → C + Cl⁻", "ωB97M-V": 0.6, "PBE0-D3(BJ)": 0.79, "r²SCAN-D4": 0.73, "B2GP-PLYP-D3(BJ)": 0.52, "CCSD(T)": 0.55}, {"member": "e⁻ + CClI → CI + Cl⁻", "ωB97M-V": -0.13, "PBE0-D3(BJ)": -0.07, "r²SCAN-D4": -0.13, "B2GP-PLYP-D3(BJ)": -0.19, "CCSD(T)": -0.2}, {"member": "e⁻ + CClI2 → CI2 + Cl⁻", "ωB97M-V": -0.41, "PBE0-D3(BJ)": -0.23, "r²SCAN-D4": -0.37, "B2GP-PLYP-D3(BJ)": -0.4, "CCSD(T)": -0.55}, {"member": "e⁻ + CClI3 → CI3 + Cl⁻", "ωB97M-V": -0.74, "PBE0-D3(BJ)": -0.81, "r²SCAN-D4": -0.97, "B2GP-PLYP-D3(BJ)": -0.74, "CCSD(T)": -0.77}], "agreement": {"margin": 0.05, "all methods": {"on_each_member's_sign": {"agree": 4, "disagree": 0}, "on_each_pair's_order": {"agree": 6, "disagree": 0}}, "PBE0-D3(BJ) against ωB97M-V": {"on_each_member's_sign": {"agree": 4, "disagree": 0}, "on_each_pair's_order": {"agree": 6, "disagree": 0}, "mean_difference": 0.09, "mean_absolute_difference_as_percent_of_the_mean_size": 26.6, "mean_absolute_difference_in_changes_between_members_as_percent_of_their_mean_size": 20.9}, "r²SCAN-D4 against ωB97M-V": {"on_each_member's_sign": {"agree": 4, "disagree": 0}, "on_each_pair's_order": {"agree": 6, "disagree": 0}, "mean_difference": -0.015, "mean_absolute_difference_as_percent_of_the_mean_size": 21.3, "mean_absolute_difference_in_changes_between_members_as_percent_of_their_mean_size": 26.0}, "B2GP-PLYP-D3(BJ) against ωB97M-V": {"on_each_member's_sign": {"agree": 4, "disagree": 0}, "on_each_pair's_order": {"agree": 6, "disagree": 0}, "mean_difference": -0.0325, "mean_absolute_difference_as_percent_of_the_mean_size": 8.0, "mean_absolute_difference_in_changes_between_members_as_percent_of_their_mean_size": 7.7}, "CCSD(T) against ωB97M-V": {"on_each_member's_sign": {"agree": 4, "disagree": 0}, "on_each_pair's_order": {"agree": 6, "disagree": 0}, "mean_difference": -0.0725, "mean_absolute_difference_as_percent_of_the_mean_size": 15.4, "mean_absolute_difference_in_changes_between_members_as_percent_of_their_mean_size": 8.1}}}, {"quantity": "the threshold at 0 K of dissociative ionisation, in eV", "methods_and_checks": ["A threshold is the least energy that an electron has to bring for the parts at rest, with no barrier or resonance calculated, and a negative one means that the step gives out energy. Single points in PySCF, in a triple-zeta basis with diffuse functions (quadruple zeta for CCSD(T)), on ωB97X-D3(BJ) structures, with a shared spin–orbit shift and, unless the value is vertical, zero-point energy. A member may never have been made. Each ion has the lowest form that any start reached. Other isomers weren't searched for, and may lie lower. The check that follows covers only the members that are marked as within it. On 16 measured thresholds of dissociative ionisation (of halomethanes, three hydrides and three carbonyls), ωB97M-V is off by a mean of 0.25 eV (2.1%), which passes the limit of 3% that was set beforehand, as do its trends."], "members": [{"member": "e⁻ + CCl → C⁺ + Cl + 2 e⁻", "ωB97M-V": 15.49, "PBE0-D3(BJ)": 15.82, "r²SCAN-D4": 15.97, "B2GP-PLYP-D3(BJ)": 15.35, "CCSD(T)": 15.27}, {"member": "e⁻ + CClI → CI⁺ + Cl + 2 e⁻", "note": "It's within the check.", "ωB97M-V": 12.01, "PBE0-D3(BJ)": 12.17, "r²SCAN-D4": 12.16, "B2GP-PLYP-D3(BJ)": 11.79, "CCSD(T)": 11.71}, {"member": "e⁻ + CClI2 → CI2⁺ + Cl + 2 e⁻", "ωB97M-V": 11.36, "PBE0-D3(BJ)": 11.31, "r²SCAN-D4": 11.16, "B2GP-PLYP-D3(BJ)": 11.12, "CCSD(T)": 11.13}, {"member": "e⁻ + CClI3 → CI3⁺ + Cl + 2 e⁻", "note": "It's within the check.", "ωB97M-V": 10.38, "PBE0-D3(BJ)": 10.2, "r²SCAN-D4": 10.03, "B2GP-PLYP-D3(BJ)": 10.12, "CCSD(T)": 10.21}], "agreement": {"margin": 0.05, "all methods": {"on_each_member's_sign": {"agree": 4, "disagree": 0}, "on_each_pair's_order": {"agree": 6, "disagree": 0}}, "PBE0-D3(BJ) against ωB97M-V": {"on_each_member's_sign": {"agree": 4, "disagree": 0}, "on_each_pair's_order": {"agree": 6, "disagree": 0}, "mean_difference": 0.065, "mean_absolute_difference_as_percent_of_the_mean_size": 1.5, "mean_absolute_difference_in_changes_between_members_as_percent_of_their_mean_size": 10.9}, "r²SCAN-D4 against ωB97M-V": {"on_each_member's_sign": {"agree": 4, "disagree": 0}, "on_each_pair's_order": {"agree": 6, "disagree": 0}, "mean_difference": 0.02, "mean_absolute_difference_as_percent_of_the_mean_size": 2.4, "mean_absolute_difference_in_changes_between_members_as_percent_of_their_mean_size": 17.8}, "B2GP-PLYP-D3(BJ) against ωB97M-V": {"on_each_member's_sign": {"agree": 4, "disagree": 0}, "on_each_pair's_order": {"agree": 6, "disagree": 0}, "mean_difference": -0.215, "mean_absolute_difference_as_percent_of_the_mean_size": 1.7, "mean_absolute_difference_in_changes_between_members_as_percent_of_their_mean_size": 2.4}, "CCSD(T) against ωB97M-V": {"on_each_member's_sign": {"agree": 4, "disagree": 0}, "on_each_pair's_order": {"agree": 6, "disagree": 0}, "mean_difference": -0.23, "mean_absolute_difference_as_percent_of_the_mean_size": 1.9, "mean_absolute_difference_in_changes_between_members_as_percent_of_their_mean_size": 2.5}}}, {"quantity": "the threshold at 0 K of dissociative attachment, with the electron on what remains, in eV", "methods_and_checks": ["A threshold is the least energy that an electron has to bring for the parts at rest, with no barrier or resonance calculated, and a negative one means that the step gives out energy. Single points in PySCF, in a triple-zeta basis with diffuse functions (quadruple zeta for CCSD(T)), on ωB97X-D3(BJ) structures, with a shared spin–orbit shift and, unless the value is vertical, zero-point energy. A member may never have been made. Each ion has the lowest form that any start reached. Other isomers weren't searched for, and may lie lower. Thresholds of attachment aren't checked against measurements."], "members": [{"member": "e⁻ + CCl → C⁻ + Cl", "ωB97M-V": 2.86, "PBE0-D3(BJ)": 2.9, "r²SCAN-D4": 2.82, "B2GP-PLYP-D3(BJ)": 2.85, "CCSD(T)": 2.83}, {"member": "e⁻ + CClI → CI⁻ + Cl", "ωB97M-V": 1.7, "PBE0-D3(BJ)": 1.64, "r²SCAN-D4": 1.57, "B2GP-PLYP-D3(BJ)": 1.61, "CCSD(T)": 1.63}, {"member": "e⁻ + CClI2 → CI2⁻ + Cl", "ωB97M-V": 0.97, "PBE0-D3(BJ)": 0.99, "r²SCAN-D4": 0.84, "B2GP-PLYP-D3(BJ)": 0.91, "CCSD(T)": 0.79}, {"member": "e⁻ + CClI3 → CI3⁻ + Cl", "ωB97M-V": 0.47, "PBE0-D3(BJ)": 0.39, "r²SCAN-D4": 0.19, "B2GP-PLYP-D3(BJ)": 0.39, "CCSD(T)": 0.29}], "agreement": {"margin": 0.05, "all methods": {"on_each_member's_sign": {"agree": 4, "disagree": 0}, "on_each_pair's_order": {"agree": 6, "disagree": 0}}, "PBE0-D3(BJ) against ωB97M-V": {"on_each_member's_sign": {"agree": 4, "disagree": 0}, "on_each_pair's_order": {"agree": 6, "disagree": 0}, "mean_difference": -0.02, "mean_absolute_difference_as_percent_of_the_mean_size": 3.3, "mean_absolute_difference_in_changes_between_members_as_percent_of_their_mean_size": 5.6}, "r²SCAN-D4 against ωB97M-V": {"on_each_member's_sign": {"agree": 4, "disagree": 0}, "on_each_pair's_order": {"agree": 6, "disagree": 0}, "mean_difference": -0.145, "mean_absolute_difference_as_percent_of_the_mean_size": 9.7, "mean_absolute_difference_in_changes_between_members_as_percent_of_their_mean_size": 9.1}, "B2GP-PLYP-D3(BJ) against ωB97M-V": {"on_each_member's_sign": {"agree": 4, "disagree": 0}, "on_each_pair's_order": {"agree": 6, "disagree": 0}, "mean_difference": -0.06, "mean_absolute_difference_as_percent_of_the_mean_size": 4.0, "mean_absolute_difference_in_changes_between_members_as_percent_of_their_mean_size": 3.3}, "CCSD(T) against ωB97M-V": {"on_each_member's_sign": {"agree": 4, "disagree": 0}, "on_each_pair's_order": {"agree": 6, "disagree": 0}, "mean_difference": -0.115, "mean_absolute_difference_as_percent_of_the_mean_size": 7.7, "mean_absolute_difference_in_changes_between_members_as_percent_of_their_mean_size": 7.1}}}]}